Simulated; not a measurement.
{"formula": "Nd3TaO7", "space_group": "Cmcm", "property": "band gap under pressure", "method": {"name": "r²SCAN, from cells of slightly less and more volume with the shape and atoms relaxed, at 0 K", "program": "our DFT code", "known_error": "In our tests of r²SCAN on nine mostly stiff crystals without moments, the gap's dE/d ln V was on average 1.0 eV from the measured one and its dE/dP 7 meV per GPa, though a soft crystal's error per GPa can be many times that; none of those tests used our PAW files with 4f in the core."}, "notes": ["With 4f held in the core, the band edges are those of the other electrons, and the real crystal may have a 4f level between them.", "The slopes leave out spin–orbit coupling, which can change them.", "The remaining notes are on the crystal's structure and ground state.", "Nd is calculated as trivalent, with its 4f electrons held in the core, so their moment and levels are left out. Its PAW file is pslibrary's, regenerated with an added f projector that was set by agreement with VASP.", "The gap in r²SCAN is usually too narrow, but the 4f levels that are left out, above all Pr's and Tb's, can really lie inside a wide gap, and make the real one narrower still.", "The ground state's values with spin–orbit coupling are our DFT code's without it, plus the changes that VASP finds in r²SCAN, since our DFT code can't add it with our PAW files that hold 4f electrons in the core."], "caution": "Some of these results are doubtful; see the notes after them.", "values": {"gap_slope_with_pressure_meV_per_GPa": null, "gap_slope_with_log_volume_eV": null, "least_direct_gap_slope_with_log_volume_eV": 2.71, "hydrostatic_bulk_modulus_GPa": 136}, "structure": {"cell": {"a": 10.979, "b": 7.499, "c": 7.671}, "sites": [["Nd", "4a", 0, 0, 0], ["Nd", "8g", 0.2262, 0.2969, 0.25], ["Ta", "4b", 0, 0.5, 0], ["O", "4c", 0, 0.4307, 0.25], ["O", "8g", 0.131, 0.0235, 0.25], ["O", "16h", 0.1259, 0.3133, 0.5351]], "relaxed_in": "r²SCAN", "starting_structure": "a calculated one from the Materials Project"}, "ground_state": {"method": "r²SCAN", "program": "our DFT code", "energy_above_hull_meV_per_atom": 7, "band_gap_eV": 3.94, "band_gap_with_spin_orbit_eV": 3.88, "magnetic_order_without_4f_moments": "none"}, "notes_on_the_results": {"notes": ["With 2% less and more volume (steps of 0.02 in ln V), and the shape and atoms relaxed, the pressure changes by +2.81 and −2.63 GPa, which is a bulk modulus of 136 GPa. Each 1% of volume changes a by 0.17%, b by 0.53% and c by 0.30%.", "The r²SCAN gap changes by −44 meV when squeezed and by +27 meV when stretched. Those make no single slope, as the bottom of the conduction bands moves to another k-point when squeezed. The squeezed side alone gives a dE/d ln V of 2.19 eV and the stretched side 1.36, and neither counts as a result.", "The least direct gap changes by −56 meV when squeezed and by +52 meV when stretched, so its dE/d ln V is 2.71 eV and its dE/dP is −19.9 meV per GPa.", "The remaining notes are on the crystal's structure and ground state.", "The crystal lies 7 meV per atom above another structure of this formula, in space group Pnma."]}, "run_times": {"this_property": ["Our DFT code, r²SCAN relaxation in a fixed cell, 6 runs (22 atoms, 128 k-points): from 15 s (2 steps) to 29 s (5 steps) on 16 vCPUs (AMD EPYC), summing to 2.1 min.", "Our DFT code, r²SCAN single point with band energies, 3 runs (22 atoms, 36 k-points, bands at 36 k-points): 8 to 11 s each on 16 vCPUs (AMD EPYC), summing to 29 s.", "Together these used 41 vCPU-minutes."]}}